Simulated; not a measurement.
{"formula": "Sc5HfNi6", "space_group": "Immm", "property": "optical response and colour of a metal", "method": {"name": "r²SCAN", "program": "dft", "known_error": "In our tests on 21 metals, its reflectance near 633 nm missed the measured one by 4 percentage points in the median, but by 19 to 28 in copper, TiN and AuAl₂, and in an earlier test by 38 in VN."}, "notes": ["The spectrum is that of independent particles, without local fields or spin–orbit coupling. The free electrons' damping isn't calculated, but taken as 0.1 eV. The transitions between bands are smeared by 0.1 eV, and their lifetimes, which would smooth peaks and dips, are left out.", "A reflectance is a flat surface's at normal incidence, and the colour is that of its mirror reflection in daylight. They and ε are means over polarisations. The film is free-standing and has that mean ε, and the sunlight is AM1.5G. The sphere is far smaller than the wavelength, and a value for a range is a mean over photon energy. The dip is the lowest clear local minimum from 390 to 750 nm, and its place is only rough.", "The lowest plasmon is taken as the first energy at which ε₁ rises through zero with an ε₂ under 2, or under 5 if that zero is sharp. The strongest peak of energy loss can lie far higher. Over 8 eV ε₁ often grazes zero, so the plasmon can be many eV wide, and another zero could have counted. Its energy hasn't been tested against measurement."], "structure": {"cell": {"a": 4.453, "b": 6.306, "c": 13.386}, "sites": [["Sc", "2a", 0, 0, 0], ["Sc", "4i", 0, 0, 0.3299], ["Sc", "4j", 0.5, 0, 0.1655], ["Hf", "2d", 0.5, 0, 0.5], ["Ni", "4h", 0, 0.2363, 0.5], ["Ni", "8l", 0, 0.2565, 0.1618]], "relaxed_in": "r²SCAN", "starting_structure": "a calculated one from the Alexandria database"}, "values": {"unscreened_plasma_energy_of_free_electrons_eV": 5.67, "least_unscreened_plasma_energy_over_polarisations_eV": 5.32, "polarisation_of_plasmon_and_onset": "none, as they are those of the mean ε", "lowest_plasmon_eV": 13.52, "interband_onset_eV": null, "reflectance_percent": {"450 nm": 36, "550 nm": 33, "633 nm": 36, "650 nm": 38}, "permittivity_at_633_nm": {"ε1": 0.27, "ε2": 7.3}, "dip_in_reflectance": {"wavelength_nm": 550, "reflectance_percent": 33}, "interband_ε2": {"0.5 eV": 15, "0.75 eV": 14, "1 eV": 15, "1.25 eV": 9.5, "1.5 eV": 7.2, "2 eV": 7.1, "3 eV": 12, "5 eV": 12}, "colour_CIELAB": {"L*": 65, "a*": 2, "b*": -3, "C*": 4}, "sunlight_absorbed_by_an_opaque_piece_percent": 42, "daylight_through_a_10_nm_film_percent": 46, "width_of_hyperbolic_range_eV": 0.0, "absorption_of_a_small_sphere_in_water_um2_per_um3": {"400 to 700 nm": 19, "700 to 1350 nm": 9.9}, "mean_interband_ε2_from_800_to_2500_nm": 12}, "ground_state": {"method": "r²SCAN", "program": "dft", "energy_above_hull_meV_per_atom": 9, "magnetic_order": "none"}, "notes_on_the_results": {"notes": ["The free electrons' plasma energy is 5.67 eV (5.9 along a, 5.8 along b and 5.3 along c). The mean ε₁ first rises through zero at 1.94 eV, but with an ε₂ of 7.2 that is too damped to count as a plasmon. The lowest zero that is sharp, or has little loss, is the plasmon at 13.52 eV.", "Up to 8 eV, the mean ε₂ of the transitions between bands has local peaks of 14 at 3.6 eV and 4.9 at 7.2 eV. It is already over 1 at 0.3 eV, the lowest energy that is looked at, so no onset is given. A clear window, in which it stays under 1 just above the plasmon, is looked for only where the plasmon lies under 5 eV.", "Between 0.5 and 5 eV, a small sphere of it in water absorbs with its most prominent peak at 1.77 eV, where its cross-section for each volume is 29 μm² per μm³ and ε is −3.3 + 6.5i for the polarisation that absorbs most. By 5 eV that cross-section has risen further, to 46. The sphere's plasmon needs ε₁ near −3.5 and a small ε₂.", "From 4.23 eV to 4.30 eV, ε₁ is negative for one polarisation and positive for another. But to count as hyperbolic it has to be larger in size than ε₂ in both, and no such range is 0.05 eV wide. Within that stretch it comes nearest at 4.28 eV, where ε is −0.04 + 11i along a, 0.34 + 11i along b and 0.13 + 11i along c."]}, "run_times": {"this_property": ["r²SCAN single point with independent-particle optics (12 atoms, 320 k-points, 160-point k-mesh for the optics, 214 bands, k·p interpolation between the k-points): 4.2 min on 4 vCPUs (AMD EPYC)."]}}